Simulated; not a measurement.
{"formula": "PbAl2O4", "space_group": "Ama2", "property": "surface energy and band edges", "of": {"face": "(1 2 0)", "terminations": ["half a plane of O, with O at 0.70 Å and Al at 0.85 Å beneath it as cut", "half a plane of O, with O at 0.70 Å and Al at 0.86 Å beneath it as cut"]}, "method": {"name": "r²SCAN on a slab, with HSE06 for the band edges that are marked so", "program": "dft", "known_error": "In our tests on ten faces, ionisation energies were on average 0.4 eV off in HSE06 and 0.8 in r²SCAN, and up to 1.1 and 1.7 too low (MgO), and seven faces' affinities 0.3 and 0.4 eV off on average, and up to 0.9 and 1.2; the surface energy is untested."}, "notes": ["The cut parts groups that share a corner in the crystal, and leaves the bridging O on only one of them. Such a face may bond again in a way that wasn't found, and lie much lower.", "The band edges are the crystal's own, and leave out the face's states in the gap, which either side may hold.", "The cut leaves half of one plane on each side, and a face that ends in a whole plane can have very different values.", "The slab's two sides differ, so its energy and stress are their means, and any pair of numbers is in the order of the terminations.", "The slab is bare and stoichiometric. A learned potential (PET-OMat) chose its cut and starting positions, from which r²SCAN relaxed it, with its middle held. A reconstruction may have been missed.", "The remaining notes are on the crystal's structure and ground state.", "The gap in r²SCAN is typically 20 to 30% too narrow, by our tests.", "With spin–orbit coupling a gap in r²SCAN is usually too narrow, so it needn't be nearer the real one than the gap without."], "values": {"mean_surface_energy_J_per_m2": 1.42, "ionisation_energy_eV": [6.88, 6.83], "electron_affinity_eV": [2.4, 2.35], "ionisation_energy_hse06_eV": [7.41, 7.36], "electron_affinity_hse06_eV": [2.14, 2.09], "filled_surface_states_above_valence_top_eV": 0.95, "empty_surface_states_below_conduction_bottom_eV": 0.18, "mean_tensile_surface_stress_averaged_over_directions_N_per_m": -0.6, "outer_atoms_move_out_from_slab_middle_A": [{"O": -0.14}, {"O": -0.16}]}, "structure": {"cell": {"a": 8.467, "b": 9.252, "c": 5.084}, "sites": [["Pb", "4b", 0.25, 0.0299, 0], ["Al", "8c", 0.0542, 0.1718, 0.4687], ["O", "4a", 0, 0, 0.3588], ["O", "4b", 0.25, 0.1856, 0.3501], ["O", "8c", 0.0555, 0.1911, 0.8126]], "relaxed_in": "r²SCAN", "starting_structure": "a measured one from the Crystallography Open Database", "slab": {"atoms": 140, "thickness_A": 20.3, "surface_cell": {"a": 9.98, "b": 10.17, "gamma": 104.8}}}, "ground_state": {"method": "r²SCAN", "program": "dft", "energy_above_hull_meV_per_atom": 6, "magnetic_order": "none"}, "notes_on_the_results": {"notes": ["The cut breaks 6.1 Al–O (1.75 to 1.76 Å) bonds per nm², besides 2.0 Pb–O (2.81 Å) contacts, for the two new faces together.", "The values leave out spin–orbit coupling, which takes the crystal's gap from 4.48 to 4.23 eV, and can move both band edges.", "Another cut of this face gives 1.45 J/m²."]}, "run_times": {"this_property": ["The learned potential PET-OMat, first guess at the structure, which DFT may not use (14 atoms): 14 s on 4 vCPUs (AMD EPYC).", "The learned potential PET-OMat, screening and relaxations of candidate slabs, 4 runs (at most 128 atoms): from 3.0 min (1 face) to 11 min (13 faces) on 16 vCPUs (AMD EPYC), summing to 22 min.", "r²SCAN single point, 23 runs: from 8 s (28 atoms, 16 k-points, cell with vacuum) to 3.2 min (70 atoms, 66 k-points, cell with vacuum) on 16 vCPUs, summing to 17 min.", "r²SCAN single point, 11 runs: from 6 s (14 atoms, 48 k-points) to 38 s (28 atoms, 36 k-points) on 4 vCPUs, summing to 4.8 min.", "r²SCAN relaxation in a fixed cell (28 atoms, 16 k-points, cell with vacuum, 5 steps): 4 s on one H100 GPU.", "r²SCAN relaxation in a fixed cell, 11 runs (cell with vacuum): from 18 s (56 atoms, 8 k-points, 7 steps) to 97 s (140 atoms, 4 k-points, 7 steps) on 16 vCPUs, summing to 8.1 min.", "r²SCAN single point with band energies, 6 runs (cell with vacuum): from 42 s (42 atoms, 16 k-points, bands at 38 k-points) to 2.8 min (140 atoms, 8 k-points, bands at 13 k-points) on 16 vCPUs (AMD EPYC), summing to 9.8 min.", "r²SCAN single point with band energies, 2 runs (14 atoms, bands at 1 k-point): 7 s (32 k-points) and 8 s (48 k-points) on 4 vCPUs (AMD EPYC).", "HSE06 single point with band energies (14 atoms, 32 k-points, bands at 2 k-points): 18 s on 16 vCPUs (AMD EPYC).", "HSE06 single point, 6 runs (cell with vacuum): from 33 s (28 atoms, 9 k-points) to 2.5 min (84 atoms, 3 k-points) on 16 vCPUs (AMD EPYC), summing to 8.1 min.", "Together these used 18 vCPU-hours and 4 s of an H100.", "These runs were for 8 cuts of its faces together."]}}